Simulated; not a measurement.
{"formula": "Y3Zn2Al3", "space_group": "Cmcm", "property": "relaxed structure and formation energy", "method": {"name": "r²SCAN", "program": "dft", "known_error": "On alloys and other crystals with few anions or none in our tests, it missed measured formation enthalpies by 0.05 eV per atom and volumes by 1.5% on average. Its competing phases and elements may have used one too. Put on one zero, their energies agreed within 0.13 meV per atom in nine of ten, but about one magnetic run in fifty ended in another state."}, "notes": ["A learned potential took the relaxation's first steps, and DFT finished it. No distortion of lower symmetry was looked for, except any that an order of spins or orbitals brings, so the crystal may be unstable against one.", "The hull is built from a list of measured and predicted phases of these elements, in the same method. Most of those were relaxed by a learned potential and then loosely by DFT, which in a few left the potential's cell as it was.", "In our tests the cohesive energies of 22 transition metals missed by 0.4 eV per atom on average, and a compound carries its elements' errors in proportion.", "The states at the Fermi level are averaged over about 0.1 eV.", "A label such as Y1 counts that element's sites, in the structure's order.", "The formation energy is relative to hcp Y (ferromagnetic in r²SCAN, unlike the real metal; the moments lower that metal by about 40 meV per Y atom), hcp Zn and fcc Al.", "Our list of phases has no other structure of this formula, so none was compared."], "caution": "Some of these results are doubtful; see the notes after them.", "values": {"formation_energy_eV_per_atom": -0.503, "energy_above_hull_meV_per_atom": 7, "cohesive_energy_eV_per_atom": 3.76, "band_gap_eV": 0.0, "states_at_fermi_level_per_eV_per_atom": 0.46, "unenhanced_sommerfeld_coefficient_mJ_per_K2_per_mol_of_atoms": 1.08, "density_g_per_cm3": 4.61, "volume_Å3_per_atom": 21.54, "magnetic_order": "ferromagnetic", "kind_of_order_is_decided_in_this_method": true, "net_moment_μB_per_formula_unit": 0.81, "dimensions_of_bonding": 3, "is_polar": false, "nearest_neighbours_Å": {"Zn–Al": 2.57, "Y–Al": 3.09}, "neighbours": {"Y1": "5 Al (2 at 3.11, 2 at 3.12 and 1 at 3.14 Å), 4 Zn at 3.21 Å and 6 Y (2 at 3.59 and 4 at 3.81 Å)", "Y2": "7 Al at 3.09 to 3.33 Å, 4 Zn (2 at 3.12, 1 at 3.14 and 1 at 3.35 Å) and 4 Y (1 at 3.59, 1 at 3.79 and 2 at 3.81 Å)", "Zn": "4 Al (2 at 2.57, 1 at 2.62 and 1 at 2.78 Å) and 6 Y at 3.12 to 3.35 Å", "Al1": "2 Zn at 2.62 Å (114° apart) and 7 Y (4 at 3.09, 2 at 3.11 and 1 at 3.14 Å)", "Al2": "3 Zn (2 at 2.57 and 1 at 2.78 Å), 1 Al at 2.71 Å and 6 Y (3 at 3.12, 2 at 3.29 and 1 at 3.33 Å)"}, "shortest_distances_of_other_pairs_Å": {"Zn–Zn": 3.79}, "lowest_mixture_of_other_formulas": [{"formula": "YZnAl", "space_group": "Pnma", "share_of_atoms": 0.75, "formation_energy_eV_per_atom": -0.52, "structure_is_by_analogy": true}, {"formula": "YAl", "space_group": "Pbcm", "share_of_atoms": 0.25, "formation_energy_eV_per_atom": -0.479, "structure_is_by_analogy": true}], "energy_above_that_mixture_meV_per_atom": 7}, "structure": {"cell": {"a": 4.406, "b": 10.666, "c": 14.67}, "sites": [["Y", "4c", 0, 0.133, 0.25], ["Y", "8f", 0, 0.4114, 0.112], ["Zn", "8f", 0, 0.2947, 0.5998], ["Al", "4c", 0, 0.8386, 0.25], ["Al", "8f", 0, 0.1159, 0.0378]], "relaxed_in": "r²SCAN", "before_relaxation": {"source": "a calculated one from the Alexandria database", "space_group": "Cmcm", "cell": {"a": 4.436, "b": 10.658, "c": 14.74}, "sites": [["Y", "4c", 0, 0.136, 0.25], ["Y", "8f", 0, 0.4113, 0.111], ["Zn", "8f", 0, 0.2939, 0.6004], ["Al", "4c", 0, 0.8429, 0.25], ["Al", "8f", 0, 0.1148, 0.0387]]}}, "notes_on_the_results": {"notes": ["The relaxed crystal is itself among the listed phases, one from Alexandria.", "DFT often gives a metal weak moments that the real one lacks, so this one's may not be real."]}, "run_times": {"relaxation_and_ground_state": ["The learned potential PET-MAD, first guess at the structure, which DFT may not use (16 atoms): 13 s on 4 vCPUs (Intel Xeon).", "r²SCAN single point, 2 runs (16 atoms): 13 s (120 k-points, light settings) and 21 s (30 k-points, spin-polarised) on 4 vCPUs (AMD EPYC).", "r²SCAN single point, 10 runs: from 9 s (16 atoms, 120 k-points, spin-polarised, light settings) to 27 s (16 atoms, 288 k-points, spin-polarised) on 16 vCPUs (AMD EPYC), summing to 2.8 min.", "r²SCAN relaxation, 2 runs (16 atoms, 120 k-points, 5 steps): 18 s and 27 s (spin-polarised) on 16 vCPUs.", "r²SCAN single point with band energies (16 atoms, 288 k-points, bands at 147 k-points, spin-polarised): 45 s on 16 vCPUs (AMD EPYC).", "Together these used 71 vCPU-minutes."]}}